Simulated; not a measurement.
{"formula": "LaIr3Ge2", "space_group": "P6/mmm", "property": "surface energy and work function", "of": {"face": "(0 0 0 1)", "termination": "half a plane of LaGe2, with 3 Ir at 1.90 Å beneath it as cut"}, "method": {"name": "r²SCAN on a slab", "program": "dft"}, "notes": ["The cut leaves half of one plane on each side, and a face that ends in a whole plane can have very different values.", "The cut breaks 21.4 Ir–Ge (2.51 Å), 21.4 La–Ir (3.42 Å), 10.7 La–Ge (3.28 Å) and 3.6 La–La (3.79 Å) bonds per nm², for the two new faces together.", "The slab is bare and stoichiometric. A learned potential (PET-OMat) chose its cut and starting positions, from which r²SCAN relaxed it, with its middle held.", "The values leave out spin–orbit coupling."], "caution": "Some of these results are doubtful; see the notes after them.", "structure": {"cell": {"a": 5.685, "c": 3.794}, "sites": [["La", "1a", 0, 0, 0], ["Ir", "3g", 0.5, 0, 0.5], ["Ge", "2c", "1/3", "2/3", 0]], "relaxed_in": "r²SCAN", "starting_structure": "a calculated one from the Materials Project", "slab": {"atoms": 48, "thickness_A": 15.2, "surface_cell": {"a": 5.69, "b": 9.85, "gamma": 90.0}}}, "values": {"surface_energy_J_per_m2": null, "work_function_eV": null}, "ground_state": {"method": "r²SCAN", "program": "dft", "energy_above_hull_meV_per_atom": 9, "magnetic_order": "none"}, "notes_on_the_results": {"notes": ["More than 3.5 Å below the face, neighbouring atoms move 0.5 Å against each other as the slab relaxes, so it may no longer be a piece of this crystal. So its figures are unreliable, and none is given as a value."], "on_the_method": {"known_error": "None applies, since it gives no value."}}, "run_times": {"this_property": ["The learned potential PET-OMat, first guess at the structure, which DFT may not use (6 atoms): 9 s on 4 vCPUs (Intel Xeon).", "The learned potential PET-OMat, screening and relaxations of candidate slabs, 4 runs (at most 112 atoms): from 40 s (1 face) to 2.0 min (11 faces) on 16 vCPUs, summing to 4.3 min.", "r²SCAN relaxation in a fixed cell, 6 runs (cell with vacuum): from 35 s (18 atoms, 70 k-points, 5 steps) to 2.4 min (60 atoms, 18 k-points, 6 steps) on 16 vCPUs (AMD EPYC), summing to 8.1 min.", "r²SCAN single point, 8 runs: from 25 s (12 atoms, 1,080 k-points) to 2.7 min (60 atoms, 32 k-points, cell with vacuum) on 16 vCPUs (AMD EPYC), summing to 10 min.", "r²SCAN single point, 3 runs: from 47 s (6 atoms, 2,100 k-points) to 11 min (12 atoms, 928 k-points) on 4 vCPUs, summing to 13 min.", "Together these used 6.9 vCPU-hours.", "These runs were for 6 cuts of its faces together."]}}